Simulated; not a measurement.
{"formula": "Mg2NiAu", "space_group": "P4/mmm", "property": "magnetic moments under pressure", "method": {"name": "r²SCAN, from cells of slightly less and more volume with the shape and atoms relaxed, at 0 K", "program": "dft", "known_error": "In our tests of r²SCAN on three strongly magnetic metals, the net moment's fall with pressure was within 12% of the measured one in two of them, but three times too small in YFe₂, and in 29 crystals whose d ln m/d ln V was 1 or more, another meta-GGA found no magnetic order in half, and typically differed by a factor of two in the rest."}, "notes": ["The values leave out spin–orbit coupling."], "caution": "The crystal's structure or ground state is in some doubt; see the notes after the results.", "values": {"log_moment_slope_with_log_volume": 4.72, "hydrostatic_bulk_modulus_GPa": 92.8}, "structure": {"cell": {"a": 3.126, "c": 6.4}, "sites": [["Mg", "2g", 0, 0, 0.2305], ["Ni", "1c", 0.5, 0.5, 0], ["Au", "1d", 0.5, 0.5, 0.5]], "relaxed_in": "r²SCAN", "starting_structure": "a calculated one from the Alexandria database"}, "ground_state": {"method": "r²SCAN", "program": "dft", "energy_above_hull_meV_per_atom": 78, "magnetic_order": "antiferromagnetic", "kind_of_order_is_decided_in_this_method": false}, "notes_on_the_results": {"notes": ["With 2% less and more volume (steps of 0.02 in ln V), and the shape and atoms relaxed, in the same magnetic order, the pressure changes by +1.94 and −1.77 GPa, which is a bulk modulus of 92.8 GPa. Each 1% of volume changes a by 0.31% and c by 0.38%.", "The integral of the spin density's size, which is 0.12 μB per atom, changes by −9.68% when squeezed and by +9.20% when stretched, so d ln m/d ln V is 4.72.", "The remaining notes are on the crystal's structure and ground state.", "The magnetic order is undecided, since the lowest states are too close to rank with confidence. DFT often gives a metal weak moments that the real one lacks, so this one's may not be real."]}, "run_times": {"this_property": ["r²SCAN relaxation in a fixed cell, 7 runs (8 atoms, 676 k-points, spin-polarised): from 11 s (1 step) to 24 s (3 steps) on 16 vCPUs, summing to 1.9 min."]}}